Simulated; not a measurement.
{"formula": "MgGa2SiN4", "space_group": "I-42m", "property": "surface energy and band edges", "of": {"face": "(1 1 0)", "terminations": ["N, with 2 Ga at 0.18 Å beneath it as cut", "MgSiN2, with N at 1.42 Å beneath it as cut"]}, "method": {"name": "r²SCAN on a slab, with HSE06 for the band edges that are marked so", "program": "dft", "known_error": "In our tests on ten faces, ionisation energies were on average 0.4 eV off in HSE06 and 0.8 in r²SCAN, and up to 1.1 and 1.7 too low (MgO), and seven faces' affinities 0.3 and 0.4 eV off on average, and up to 0.9 and 1.2; the surface energy is untested."}, "notes": ["The band edges are the crystal's own, and leave out the face's states in the gap, which either side may hold.", "The cut breaks 7.3 Ga–N (1.95 Å), 3.7 Mg–N (2.06 Å) and 3.7 Si–N (1.75 Å) bonds per nm², for the two new faces together.", "The slab's two sides differ, so its energy and stress are their means, and any pair of numbers is in the order of the terminations.", "The slab is bare and stoichiometric. A learned potential (PET-OMat) chose its cut and starting positions, from which r²SCAN relaxed it, with its middle held. A reconstruction may have been missed.", "The remaining notes are on the crystal's structure and ground state.", "The gap in r²SCAN is typically 20 to 30% too narrow, by our tests."], "structure": {"cell": {"a": 4.538, "c": 8.505}, "sites": [["Mg", "2a", 0, 0, 0], ["Ga", "4d", 0, 0.5, 0.25], ["Si", "2b", 0, 0, 0.5], ["N", "8i", 0.2211, 0.2211, 0.3793]], "relaxed_in": "r²SCAN", "starting_structure": "a calculated one from the Alexandria database", "slab": {"atoms": 48, "thickness_A": 19.3, "surface_cell": {"a": 5.33, "b": 5.33, "gamma": 105.9}}}, "values": {"mean_surface_energy_J_per_m2": 2.14, "ionisation_energy_eV": [6.54, 5.63], "electron_affinity_eV": [3.21, 2.31], "ionisation_energy_hse06_eV": [7.02, 6.18], "electron_affinity_hse06_eV": [2.83, 1.99], "filled_surface_states_above_valence_top_eV": 0.45, "empty_surface_states_below_conduction_bottom_eV": 0.33, "mean_tensile_surface_stress_averaged_over_directions_N_per_m": -0.3, "outer_atoms_move_out_from_slab_middle_A": [{"N": 0.03}, {"Si": -0.29, "N": -0.01, "Mg": -0.02}]}, "ground_state": {"method": "r²SCAN", "program": "dft", "energy_above_hull_meV_per_atom": 29, "magnetic_order": "none"}, "run_times": {"this_property": ["The learned potential PET-OMat, first guess at the structure, which DFT may not use (8 atoms): 9 s on 4 vCPUs (AMD EPYC).", "The learned potential PET-OMat, screening and relaxations of candidate slabs, 4 runs (at most 128 atoms): from 50 s (1 face) to 11 min (13 faces) on 16 vCPUs, summing to 15 min.", "r²SCAN single point, 3 runs (cell with vacuum): from 15 s (48 atoms, 16 k-points) to 32 s (88 atoms, 10 k-points) on 16 vCPUs, summing to 76 s.", "r²SCAN single point, 9 runs: from 7 s (16 atoms, 90 k-points) to 3.2 min (48 atoms, 99 k-points, cell with vacuum) on 4 vCPUs, summing to 8.1 min.", "r²SCAN relaxation in a fixed cell, 2 runs (cell with vacuum, 5 steps): 54 s (32 atoms, 16 k-points) and 57 s (56 atoms, 8 k-points) on 4 vCPUs (AMD EPYC).", "r²SCAN relaxation in a fixed cell, 2 runs (cell with vacuum, 5 steps): 21 s (48 atoms, 16 k-points) and 45 s (88 atoms, 8 k-points) on 16 vCPUs (AMD EPYC).", "r²SCAN single point with band energies, 3 runs (cell with vacuum): from 19 s (48 atoms, 16 k-points, bands at 24 k-points) to 2.3 min (80 atoms, 15 k-points, bands at 18 k-points) on 16 vCPUs, summing to 4.6 min.", "HSE06 single point with band energies (8 atoms, 75 k-points, bands at 3 k-points): 16 s on 16 vCPUs (Intel Xeon).", "r²SCAN single point with band energies (8 atoms, 75 k-points, bands at 1 k-point): 6 s on 4 vCPUs (Intel Xeon 6975P-C).", "r²SCAN single point, 5 runs: from 12 s (8 atoms, 120 k-points) to 2.0 min (8 atoms, 2,244 k-points) on 4 vCPUs (Intel Xeon), summing to 3.7 min.", "r²SCAN single point, 4 runs (cell with vacuum): from 11 s (48 atoms, 15 k-points) to 60 s (40 atoms, 132 k-points) on 16 vCPUs, summing to 2.7 min.", "HSE06 single point, 3 runs (cell with vacuum): from 27 s (32 atoms, 9 k-points) to 86 s (56 atoms, 3 k-points) on 16 vCPUs, summing to 2.5 min.", "r²SCAN relaxation in a fixed cell, 2 runs (8 k-points, cell with vacuum): 26 s (80 atoms, 6 steps) and 46 s (48 atoms, 5 steps) on 16 vCPUs.", "Together these used 8.5 vCPU-hours.", "These runs were for 5 cuts of its faces together."]}}